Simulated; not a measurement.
{"material": "amorphous Si₀.₈Er₀.₂O₁.₉ on GaN", "family": "amorphous insulators on GaN and silicon carbide", "design": {"channel": "GaN", "host": "Si", "guest": "Er", "share": 0.2, "nitrogen": 0}, "what": "one cell of amorphous Si₀.₈Er₀.₂O₁.₉", "formula": "Er8O76Si32", "method": "Quenched from the melt with the learned potential PET-MAD, which also gave the vibrations, and relaxed with its cell in r²SCAN (our DFT code). The gap with vibrations is from one snapshot, so its difference from the gap at rest is noisy. A gap is at Γ. It passes over one filled level for every 20 anions, and up to as many empty ones that are spread over fewer than ten atoms. The optical permittivity is from r²SCAN in VASP.", "check_against_measurements": {"summary": "Barriers for holes were compared with 18 photoemission values from three groups, mostly of simple oxides on GaN. A change of insulator within one group's values was 0.63 eV off, against 1.03 eV for predicting no change, but among the metal oxides alone it was hardly better than predicting no change. Barriers for electrons failed the same check (1.6 eV off, no better than no change), and oxynitrides, the interface's own dipole and the other properties are unchecked.", "properties": {"barrier for holes": {"bar": "missed, with an error in a change of 0.63 eV, where 0.5 was allowed and predicting no change gives 1.03", "least_change_taken_as_resolved": "0.65 eV"}}, "failed": {"barrier for electrons": "an error in a change of 1.63 eV, against a bar of 0.50 and 1.60 for predicting no change"}}, "known_limit": "Against 12 measured cases on GaN and SiC, ten of this method's conduction edges were within about 0.8 eV, as often high as low. MgO's was about 3 eV too low, and that of an oxide of Al and Ti 1.5 eV too high. So a change in the barrier for electrons between insulators was no better than predicting none. Where our DFT code holds a lanthanide's 4f shell in the core, it uses pslibrary's PAW files with an added f projector. That projector was set by agreement with VASP, so a repeat in VASP isn't wholly independent.", "caveats": ["The learned potential treated Er as Y. DFT has Er with its 4f shell in the core, so the edges leave out any 4f levels.", "By our own rule, a cell is partly crystallised if its cations' strongest Bragg peak is over half a perfect crystal's. Glassy ones have 0.15 to 0.4 of it, and some lie between.", "The hybrid's gaps of these glasses can miss those of real films by about 2 eV either way. Silica's is 9.9 eV against a measured 8.9 (Afanas'ev and Stesmans, 2000), and MgO's barriers on GaN are 2.3 eV for holes and 0.1 for electrons, against a measured 1.2 and 2.8 (Supardan and colleagues, 2019)."], "quench_ps": 13.8, "partly_crystallised": false, "density_g_cm3": 3.396, "optical_permittivity_zz": 2.374, "gap_ev": {"r2scan": 5.108, "hse06": 6.189, "dielectric_dependent_pbe0": 8.64, "dielectric_dependent_pbe0_with_vibrations": 8.209}, "cations": {"Er": {"anions_around": 6.0, "median_bond_angstrom": 2.27}, "Si": {"anions_around": 4.0, "median_bond_angstrom": 1.623}}, "largest_force_left_ev_angstrom": 0.025, "structure_from_learned_potential": {"lattice_angstrom": [[11.932, 0.0, 0.0], [0.0, 11.932, 0.0], [0.0, 0.0, 11.932]], "sites_fractional": [["Er", 0.8396, 0.2197, 0.9963], ["O", 0.6041, 0.2343, 0.282], ["O", 0.6993, 0.1704, 0.1045], ["O", 0.3755, 0.8695, 0.5421], ["O", 0.246, 0.6954, 0.564], ["O", 0.0682, 0.2096, 0.6977], ["Si", 0.8455, 0.5665, 0.153], ["Er", 0.2583, 0.3825, 0.2831], ["O", 0.2347, 0.5164, 0.7543], ["Si", 0.0076, 0.9634, 0.3462], ["O", 0.019, 0.6958, 0.8827], ["O", 0.8935, 0.367, 0.4156], ["Si", 0.0722, 0.3987, 0.9499], ["Si", 0.589, 0.2384, 0.1476], ["O", 0.669, 0.9681, 0.2324], ["O", 0.9905, 0.4713, 0.8679], ["O", 0.6398, 0.6514, 0.7501], ["Si", 0.204, 0.7411, 0.1684], ["O", 0.8768, 0.1566, 0.6165], ["O", 0.4232, 0.6493, 0.4467], ["Si", 0.4728, 0.526, 0.9415], ["Er", 0.1604, 0.5436, 0.5931], ["O", 0.2766, 0.0631, 0.132], ["O", 0.0674, 0.9114, 0.9056], ["Er", 0.7543, 0.1117, 0.2849], ["Si", 0.0271, 0.0397, 0.914], ["O", 0.9575, 0.8052, 0.0607], ["O", 0.8631, 0.682, 0.221], ["O", 0.8193, 0.5955, 0.8523], ["O", 0.288, 0.2038, 0.7439], ["O", 0.7471, 0.9848, 0.5743], ["O", 0.0741, 0.3523, 0.2697], ["O", 0.1655, 0.3344, 0.8585], ["O", 0.4309, 0.468, 0.3174], ["Si", 0.3409, 0.1676, 0.0663], ["Si", 0.4065, 0.5071, 0.4483], ["O", 0.3806, 0.4303, 0.904], ["O", 0.7865, 0.4074, 0.6124], ["O", 0.8624, 0.5774, 0.4884], ["Si", 0.8878, 0.4451, 0.5296], ["Si", 0.0584, 0.7937, 0.9711], ["O", 0.1739, 0.7603, 0.0338], ["Si", 0.5868, 0.8924, 0.1579], ["O", 0.0151, 0.3109, 0.0288], ["O", 0.3415, 0.9961, 0.7315], ["O", 0.6024, 0.4782, 0.9182], ["Si", 0.6449, 0.8892, 0.8924], ["Er", 0.4575, 0.6339, 0.2253], ["O", 0.0267, 0.7153, 0.5641], ["O", 0.6642, 0.1674, 0.6691], ["Er", 0.5695, 0.2912, 0.454], ["Si", 0.293, 0.9583, 0.607], ["Si", 0.2536, 0.4558, 0.8683], ["Si", 0.7518, 0.122, 0.5772], ["O", 0.8373, 0.7084, 0.6714], ["Si", 0.5167, 0.7087, 0.7723], ["O", 0.8983, 0.2344, 0.2284], ["O", 0.2786, 0.6353, 0.1988], ["Si", 0.9396, 0.1789, 0.7322], ["Si", 0.369, 0.1098, 0.8026], ["Si", 0.8557, 0.9258, 0.5212], ["O", 0.9351, 0.0689, 0.8162], ["Si", 0.1639, 0.212, 0.7907], ["O", 0.4606, 0.9493, 0.1476], ["O", 0.175, 0.486, 0.9794], ["O", 0.6818, 0.2357, 0.8712], ["O", 0.9319, 0.5758, 0.0472], ["O", 0.2573, 0.2694, 0.1032], ["O", 0.2727, 0.474, 0.4601], ["O", 0.7539, 0.8126, 0.8536], ["O", 0.4682, 0.5555, 0.0688], ["O", 0.7861, 0.3951, 0.983], ["O", 0.2681, 0.8545, 0.2113], ["O", 0.6319, 0.8901, 0.025], ["O", 0.716, 0.557, 0.1095], ["O", 0.2697, 0.2223, 0.3532], ["Si", 0.938, 0.353, 0.2871], ["O", 0.0078, 0.4515, 0.5884], ["O", 0.4928, 0.4422, 0.5266], ["Si", 0.3423, 0.9683, 0.2091], ["Si", 0.6273, 0.1377, 0.7985], ["O", 0.539, 0.8318, 0.8266], ["O", 0.4526, 0.7071, 0.6563], ["O", 0.8892, 0.2759, 0.8104], ["O", 0.8947, 0.0092, 0.4177], ["O", 0.9788, 0.084, 0.0322], ["O", 0.6649, 0.015, 0.843], ["O", 0.1354, 0.1187, 0.884], ["O", 0.4486, 0.1724, 0.4723], ["O", 0.358, 0.019, 0.3325], ["O", 0.495, 0.1466, 0.7854], ["O", 0.9365, 0.8889, 0.2577], ["O", 0.8362, 0.7988, 0.4757], ["O", 0.4678, 0.193, 0.1068], ["Si", 0.0717, 0.8492, 0.5614], ["Si", 0.8886, 0.6945, 0.547], ["O", 0.0813, 0.7282, 0.2278], ["O", 0.4504, 0.6316, 0.8604], ["O", 0.599, 0.3684, 0.1096], ["O", 0.0745, 0.0604, 0.2895], ["Si", 0.3353, 0.1229, 0.4197], ["O", 0.568, 0.7683, 0.2037], ["Si", 0.7621, 0.6993, 0.7808], ["Si", 0.9418, 0.5891, 0.9141], ["Si", 0.6743, 0.45, 0.0351], ["Er", 0.7523, 0.3957, 0.7904], ["O", 0.1741, 0.8951, 0.6352], ["O", 0.3481, 0.1219, 0.9368], ["O", 0.0818, 0.8855, 0.4304], ["O", 0.8786, 0.4575, 0.2225], ["Er", 0.0911, 0.1828, 0.1638], ["O", 0.9604, 0.9165, 0.608], ["O", 0.7193, 0.1756, 0.4599], ["Si", 0.3721, 0.7321, 0.5498], ["Si", 0.9585, 0.7743, 0.1931], ["O", 0.2682, 0.0636, 0.5258]]}, "structure_after_r2scan": {"lattice_angstrom": [[11.929, -0.384, 0.012], [-0.384, 12.072, -0.384], [0.012, -0.384, 11.747]], "sites_fractional": [["Er", 0.8265, 0.2237, 0.0066], ["O", 0.6134, 0.2558, 0.2964], ["O", 0.6828, 0.1703, 0.1107], ["O", 0.3704, 0.8591, 0.5525], ["O", 0.2407, 0.6805, 0.5805], ["O", 0.0732, 0.191, 0.6949], ["Si", 0.8575, 0.5687, 0.1521], ["Er", 0.2535, 0.3526, 0.3021], ["O", 0.2426, 0.5057, 0.7548], ["Si", 0.9978, 0.9854, 0.3403], ["O", 0.0351, 0.6901, 0.874], ["O", 0.8793, 0.3649, 0.4085], ["Si", 0.0625, 0.401, 0.9423], ["Si", 0.586, 0.2485, 0.161], ["O", 0.6771, 0.9716, 0.2403], ["O", 0.9825, 0.4667, 0.858], ["O", 0.6479, 0.6502, 0.7376], ["Si", 0.2162, 0.7599, 0.1537], ["O", 0.8718, 0.1507, 0.6108], ["O", 0.411, 0.6496, 0.442], ["Si", 0.4846, 0.518, 0.9373], ["Er", 0.164, 0.5258, 0.5996], ["O", 0.2842, 0.0563, 0.1544], ["O", 0.0549, 0.914, 0.8979], ["Er", 0.7491, 0.1248, 0.2858], ["Si", 0.0098, 0.0367, 0.9072], ["O", 0.9612, 0.7948, 0.0503], ["O", 0.8787, 0.6856, 0.2252], ["O", 0.8242, 0.5988, 0.8485], ["O", 0.2916, 0.1944, 0.7637], ["O", 0.7319, 0.9759, 0.5679], ["O", 0.0693, 0.3484, 0.2745], ["O", 0.1593, 0.3327, 0.8555], ["O", 0.4001, 0.4757, 0.2987], ["Si", 0.3337, 0.1621, 0.0877], ["Si", 0.4038, 0.5089, 0.4365], ["O", 0.3769, 0.4271, 0.9114], ["O", 0.7694, 0.3976, 0.605], ["O", 0.8467, 0.5713, 0.4849], ["Si", 0.8738, 0.4466, 0.5269], ["Si", 0.064, 0.8006, 0.9611], ["O", 0.183, 0.7972, 0.025], ["Si", 0.5908, 0.8959, 0.1598], ["O", 0.0066, 0.3174, 0.0253], ["O", 0.3288, 0.9852, 0.7474], ["O", 0.6087, 0.4638, 0.9104], ["Si", 0.6549, 0.8859, 0.894], ["Er", 0.4474, 0.6377, 0.2172], ["O", 0.0157, 0.733, 0.5239], ["O", 0.6614, 0.1545, 0.6763], ["Er", 0.5967, 0.3088, 0.475], ["Si", 0.2918, 0.9512, 0.6138], ["Si", 0.2536, 0.4535, 0.8716], ["Si", 0.743, 0.1115, 0.5761], ["O", 0.853, 0.7094, 0.6696], ["Si", 0.5255, 0.6983, 0.7677], ["O", 0.8848, 0.2455, 0.2073], ["O", 0.2891, 0.6556, 0.1519], ["Si", 0.9407, 0.1645, 0.7271], ["Si", 0.3644, 0.1006, 0.8203], ["Si", 0.8372, 0.9189, 0.5087], ["O", 0.9301, 0.053, 0.7989], ["Si", 0.1632, 0.2037, 0.7966], ["O", 0.4729, 0.9591, 0.1473], ["O", 0.1683, 0.4911, 0.9761], ["O", 0.6872, 0.2312, 0.8779], ["O", 0.9421, 0.575, 0.0426], ["O", 0.2435, 0.2549, 0.1227], ["O", 0.2761, 0.4606, 0.4715], ["O", 0.7631, 0.8139, 0.8528], ["O", 0.4979, 0.5544, 0.0669], ["O", 0.7887, 0.396, 0.9844], ["O", 0.2836, 0.8609, 0.2284], ["O", 0.6436, 0.8897, 0.0287], ["O", 0.7275, 0.5592, 0.1106], ["O", 0.285, 0.2137, 0.3824], ["Si", 0.9339, 0.3595, 0.281], ["O", 0.9926, 0.4615, 0.5899], ["O", 0.5054, 0.4563, 0.4955], ["Si", 0.3612, 0.9749, 0.2225], ["Si", 0.6279, 0.1266, 0.8068], ["O", 0.5467, 0.8218, 0.8291], ["O", 0.4536, 0.6987, 0.6551], ["O", 0.8969, 0.2618, 0.8131], ["O", 0.8756, 0.0016, 0.4072], ["O", 0.9521, 0.0846, 0.0232], ["O", 0.6712, 0.0108, 0.8478], ["O", 0.1213, 0.1235, 0.8951], ["O", 0.4693, 0.193, 0.5008], ["O", 0.3932, 0.0302, 0.3471], ["O", 0.495, 0.1291, 0.8074], ["O", 0.9533, 0.8983, 0.2394], ["O", 0.8118, 0.788, 0.4709], ["O", 0.4571, 0.2071, 0.1323], ["Si", 0.058, 0.8661, 0.5421], ["Si", 0.8807, 0.6959, 0.5341], ["O", 0.0945, 0.7369, 0.215], ["O", 0.4648, 0.6153, 0.854], ["O", 0.604, 0.3702, 0.1126], ["O", 0.0445, 0.0971, 0.2916], ["Si", 0.3606, 0.1282, 0.443], ["O", 0.5577, 0.7762, 0.2034], ["Si", 0.7717, 0.6983, 0.7767], ["Si", 0.9473, 0.5899, 0.9079], ["Si", 0.6758, 0.4509, 0.0341], ["Er", 0.7712, 0.3791, 0.7944], ["O", 0.1635, 0.8968, 0.6238], ["O", 0.3388, 0.1152, 0.9552], ["O", 0.08, 0.9221, 0.4211], ["O", 0.8917, 0.4672, 0.2226], ["Er", 0.0654, 0.1905, 0.1485], ["O", 0.946, 0.9229, 0.5933], ["O", 0.7137, 0.1678, 0.4631], ["Si", 0.3658, 0.724, 0.5568], ["Si", 0.9723, 0.7776, 0.1856], ["O", 0.2929, 0.0596, 0.542]]}, "run_times": ["r²SCAN and HSE06 on the channel's crystal in our DFT code (4 atoms): 11 s on 16 vCPUs (Intel Xeon).", "melt, quench and vibrations of the glass with PET-MAD, 6 runs (116 atoms): 2,197 to 2,399 s each on 4 vCPUs (AMD EPYC).", "r²SCAN relaxation of the glass in our DFT code, 6 runs (116 atoms): 163 to 704 s each on 16 vCPUs (AMD EPYC, Intel Xeon).", "levels of the glass in our DFT code, once with HSE06 and twice with dielectric-dependent PBE0, 6 runs (116 atoms): 194 to 747 s each on 16 vCPUs (AMD EPYC, Intel Xeon).", "melt and quench of the insulator on the channel with PET-MAD, 10 runs (293 atoms): 1,230 to 1,949 s each on 16 vCPUs (AMD EPYC).", "r²SCAN relaxation of the stack in our DFT code, 10 runs (383 atoms): 354 to 1,063 s each on 16 vCPUs (AMD EPYC, Intel Xeon)."]}